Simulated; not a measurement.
{"formula": "CuBr", "space_group": "P6_3/mmc", "property": "band gap", "method": {"name": "HSE06, without phonons or spin–orbit coupling, but for the values that name the coupling", "program": "dft", "known_error": "In our tests on 80 compounds of Cu or Ag, HSE06 missed the measured gap by 0.35 eV on average, and was usually too narrow."}, "notes": ["The remaining notes are on the crystal's structure and ground state.", "Another structure of this formula, one from Alexandria in space group I4/m, lies 85 meV per atom below the crystal.", "r²SCAN binds monovalent Cu in halides too weakly against divalent Cu and the metal, by 0.3 to 0.5 eV for each Cu atom in our tests against measurement. So it makes the real CuCl, CuBr and CuI unstable, and halides with less Cu too stable."], "caution": "The crystal's structure or ground state is in some doubt; see the notes after the results.", "structure": {"cell": {"a": 4.109, "c": 6.091}, "sites": [["Cu", "2b", 0, 0, 0.25], ["Br", "2c", "1/3", "2/3", 0.25]], "relaxed_in": "r²SCAN", "starting_structure": "a calculated one from the Materials Project"}, "values": {"band_gap_eV": 2.07, "gap_type": "direct", "valence_top_at": "Γ", "conduction_bottom_at": "Γ", "least_direct_gap_eV": 2.07, "band_gap_with_spin_orbit_eV": 2.04}, "measured": ["Measured on CuBr (cubic, F-43m): band gap 2.94 eV (293 K).", "Measured on CuBr (F-43m): band gap 3.08 eV (direct).", "Measured on CuBr (zinc blende, F-43m): band gap 3.07 eV (0 K, direct).", "Measured on CuBr (zinc blende, F-43m): band gap 3.05 eV (298 K).", "Measured on CuBr (zincblende, F-43m): band gap 2.99 eV."], "ground_state": {"method": "r²SCAN", "program": "dft", "energy_above_hull_meV_per_atom": 91, "band_gap_eV": 0.83, "magnetic_order": "none"}, "notes_on_the_results": {"notes": ["The gap with spin–orbit coupling is HSE06's, less the 0.03 eV that the coupling takes from the gap in r²SCAN on this structure.", "The remaining notes are on the crystal's structure and ground state.", "Another structure of this formula, a measured one (COD 9013929) in space group F-43m, lies 43 meV per atom below the crystal."]}, "run_times": {"this_property": ["HSE06 single point with band energies (4 atoms, 245 k-points, bands at 1 k-point): 10 s on 16 vCPUs (AMD EPYC).", "r²SCAN+SOC single point with band energies (4 atoms, 245 k-points, with a search for the band edges over many further k-points): 6 s on 16 vCPUs (AMD EPYC).", "Together these used 4.3 vCPU-minutes.", "Of these, the runs added for a study of the band edges with spin–orbit coupling (methods run: r²SCAN+SOC) used 96 vCPU-seconds.", "A calculation may also rest on runs that weren't added for it."]}}